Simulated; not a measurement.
{"formula": "C13H13NO4", "space_group": "C2", "property": "relaxed structure and formation energy", "method": {"name": "r²SCAN+rVV10", "program": "dft", "known_error": "On molecular and organic crystals with hydrogen in our tests, none with a Hubbard U, it put 14 formation energies 0.1 eV per atom below their measured enthalpies, and made volumes 5% too small, on average. Its competing phases and elements may have used any of our builds. Put on one zero, their energies agreed within 0.13 meV per atom in nine of ten, but about one magnetic run in fifty ended in another state."}, "notes": ["The hull is built from a list of measured and predicted phases of these elements, in the same method. Most of those were relaxed by a learned potential and then loosely by DFT, which in a few left the potential's cell as it was.", "The formation energy leaves out zero-point energy, which matters with so much hydrogen.", "The cohesive energy is relative to free atoms, and not to free molecules.", "An organic compound can lie far above the hull and still keep, since its bonds change only over high barriers.", "The groups are judged by their atoms' distances, and leave out bonds to metals.", "A label such as C1 counts that element's sites, in the structure's order.", "The formation energy is relative to graphite, H₂ molecules, O₂ molecules and N₂ molecules.", "Our list of phases has no other structure of this formula, so none was compared.", "In a crystal of molecules, the gap in r²SCAN+rVV10 was typically 35 to 45% narrower than by G₀W₀ in our tests."], "structure": {"cell": {"a": 14.496, "b": 6.362, "c": 13.001, "beta": 99.46}, "sites": [["C", "4c", 0.0848, 0.0123, 0.1945], ["C", "4c", 0.1146, 0.547, 0.8956], ["C", "4c", 0.1104, 0.8233, 0.2329], ["C", "4c", 0.1221, 0.4006, 0.9761], ["C", "4c", 0.1453, 0.2766, 0.5966], ["C", "4c", 0.1471, 0.5, 0.8034], ["C", "4c", 0.1433, 0.1699, 0.2558], ["C", "4c", 0.1519, 0.7638, 0.4233], ["C", "4c", 0.1632, 0.2065, 0.9642], ["C", "4c", 0.1879, 0.3044, 0.7907], ["C", "4c", 0.1859, 0.8456, 0.3259], ["C", "4c", 0.1954, 0.1589, 0.8719], ["C", "4c", 0.2214, 0.2411, 0.6909], ["H", "4c", 0.0306, 0.0545, 0.1304], ["H", "4c", 0.084, 0.7003, 0.9048], ["H", "4c", 0.083, 0.6705, 0.2077], ["H", "4c", 0.0834, 0.8293, 0.4281], ["H", "4c", 0.0973, 0.4376, 0.0483], ["H", "4c", 0.1216, 0.4385, 0.5869], ["H", "4c", 0.1403, 0.6164, 0.7416], ["H", "4c", 0.1454, 0.593, 0.4173], ["H", "4c", 0.1648, 0.2169, 0.5246], ["H", "4c", 0.1712, 0.0918, 0.0268], ["H", "4c", 0.1999, 0.8046, 0.4942], ["H", "4c", 0.2272, 0.0071, 0.8625], ["H", "4c", 0.2369, 0.0732, 0.6953], ["O", "4c", 0.0128, 0.2401, 0.3899], ["O", "4c", 0.073, 0.96, 0.625], ["O", "4c", 0.1464, 0.3582, 0.2441], ["O", "4c", 0.2005, 0.0712, 0.3347], ["N", "4c", 0.0617, 0.1491, 0.6117]], "relaxed_in": "r²SCAN+rVV10", "before_relaxation": {"source": "a measured one from the Crystallography Open Database", "space_group": "C2", "cell": {"a": 14.838, "b": 6.474, "c": 13.373, "beta": 98.93}, "sites": [["C", "4c", 0.0948, 0, 0.1978], ["C", "4c", 0.1146, 0.538, 0.8927], ["C", "4c", 0.1203, 0.8185, 0.2347], ["C", "4c", 0.1235, 0.3938, 0.9691], ["C", "4c", 0.1432, 0.2769, 0.6001], ["C", "4c", 0.1449, 0.4917, 0.801], ["C", "4c", 0.1494, 0.1556, 0.2563], ["C", "4c", 0.1581, 0.7589, 0.4192], ["C", "4c", 0.163, 0.2101, 0.9578], ["C", "4c", 0.1845, 0.3034, 0.7886], ["C", "4c", 0.1917, 0.8393, 0.3247], ["C", "4c", 0.1928, 0.1623, 0.8676], ["C", "4c", 0.2162, 0.239, 0.6907], ["H", "4c", 0.047, 0.0383, 0.144], ["H", "4c", 0.0885, 0.6659, 0.9018], ["H", "4c", 0.0968, 0.6934, 0.2081], ["H", "4c", 0.1002, 0.8202, 0.4245], ["H", "4c", 0.1021, 0.4237, 0.0293], ["H", "4c", 0.128, 0.4227, 0.5951], ["H", "4c", 0.1382, 0.588, 0.7487], ["H", "4c", 0.1517, 0.6115, 0.415], ["H", "4c", 0.1651, 0.2356, 0.5384], ["H", "4c", 0.1702, 0.1151, 0.0106], ["H", "4c", 0.2014, 0.7943, 0.4778], ["H", "4c", 0.2187, 0.0337, 0.8598], ["H", "4c", 0.2264, 0.0895, 0.6948], ["O", "4c", 0.0105, 0.2423, 0.3899], ["O", "4c", 0.0697, 0.965, 0.6268], ["O", "4c", 0.1509, 0.3398, 0.2447], ["O", "4c", 0.2049, 0.0618, 0.3337], ["N", "4c", 0.0597, 0.1519, 0.6135]]}}, "values": {"formation_energy_eV_per_atom": -0.18, "energy_above_hull_meV_per_atom": 303, "cohesive_energy_eV_per_atom": 4.92, "band_gap_eV": 3.02, "gap_is_direct": true, "least_direct_gap_eV": 3.02, "density_g_per_cm3": 1.39, "volume_Å3_per_atom": 9.54, "magnetic_order": "none", "covalent_groups_of_non_metals_per_formula_unit": {"C13H13NO4": 1}, "dimensions_of_bonding": 0, "is_polar": true, "nearest_neighbours_Å": {"C–H": 1.08, "C–O": 1.21, "O–N": 1.22, "C–C": 1.33}, "neighbours": {"C1, C2, C4, C6, C9 and C12": "1 H at 1.08 to 1.09 Å and 2 C at 1.33 to 1.46 Å (C–C–C 108 to 121°)", "C3": "1 H at 1.08 Å and 2 C at 1.33 and 1.50 Å (C–C–C 110°)", "C5": "2 H at 1.09 Å (111° apart), 1 N at 1.50 Å and 1 C at 1.52 Å (N–C–C 108°)", "C7": "2 O at 1.21 and 1.36 Å and 1 C at 1.46 Å", "C8": "3 H at 1.09 Å and 1 C at 1.52 Å", "C10": "3 C (2 at 1.40 and 1 at 1.51 Å)", "C11": "1 O at 1.45 Å and 3 C (1 at 1.50, 1 at 1.52 and 1 at 1.55 Å)", "C13": "1 H at 1.09 Å and 3 C (1 at 1.51, 1 at 1.52 and 1 at 1.55 Å)", "H1, H2, H3, H4, H5, H6, H7, H8, H9, H10, H11, H12 and H13": "1 C at 1.08 to 1.09 Å", "O1 and O2": "1 N at 1.22 Å", "O3": "1 C at 1.21 Å", "O4": "2 C at 1.36 and 1.45 Å (110° apart)", "N": "2 O at 1.22 Å (124° apart) and 1 C at 1.50 Å"}, "lowest_mixture_of_other_formulas": [{"formula": "C", "share_of_atoms": 0.403}, {"formula": "H2O", "space_group": "R-3", "share_of_atoms": 0.29, "formation_energy_eV_per_atom": -1.067, "structure_is_from": "the Materials Project"}, {"formula": "NH3·H2O", "space_group": "Pbca", "share_of_atoms": 0.226, "formation_energy_eV_per_atom": -0.675}, {"formula": "CH4", "space_group": "I-43m", "share_of_atoms": 0.081, "formation_energy_eV_per_atom": -0.258, "structure_is_from": "the Materials Project"}], "energy_above_that_mixture_meV_per_atom": 303}, "measured": ["Measured at an unlisted temperature: a = 14.838 Å, b = 6.474 Å, c = 13.373 Å and β = 98.93° (Chem.Commun., 2012; COD 7107712). The relaxed volume is 6.8% smaller. In the measured cell, the relaxed fractional coordinates put every atom but H within 0.16 Å of its measured place, and every H within 0.29 Å. A measured place of H is often rough, above all where it was found with X-rays, which hardly see H and put it too near the atom that it is bonded to."], "notes_on_the_results": {"notes": ["DFT reaches this structure both by itself and after a learned potential has taken the relaxation's first steps. No distortion of lower symmetry was looked for, except any that an order of spins or orbitals brings, so the crystal may be unstable against one.", "Its volume ends 7% smaller than in the measured structure from which it began. The calculation leaves out thermal and zero-point expansion.", "The strongest bonds, judged by their lengths, form separate C₁₃H₁₃O₄N groups, and the shortest contact between those is H–O at 2.21 Å. Between atoms other than H it is C–O at 2.81 Å.", "No moments survive from a start with parallel spins.", "The band gap is direct, at a point near k = (0.95, 0.33, −0.55). The valence bands are as high at a point near k = (1, 0.36, 0), to within 0.01 eV. The conduction bands are as low at the zone-boundary point k = (1, 0, 0), to within 0.01 eV. Here k is in the reciprocal axes of the conventional cell."]}, "run_times": {"relaxation_and_ground_state": ["The learned potential PET-MAD, first guess at the structure, which DFT may not use (62 atoms): 37 s on 4 vCPUs (AMD EPYC).", "r²SCAN+rVV10 single point, 2 runs (62 atoms, 16 k-points, spin-polarised): 16 to 17 s each on 16 vCPUs (Intel Xeon).", "r²SCAN+rVV10 relaxation, 4 runs (62 atoms): from 24 s (72 k-points, 2 steps) to 68 s (15 k-points, 7 steps) on 16 vCPUs (Intel Xeon), summing to 2.6 min.", "r²SCAN+rVV10 single point with band energies, 2 runs (62 atoms, 24 k-points): 24 s (bands at 61 k-points) and 24 s (bands at 28 k-points) on 16 vCPUs (Intel Xeon).", "Together these used 66 vCPU-minutes."]}}